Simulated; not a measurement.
{"formula": "AuSc2NpO8", "space_group": "C2/m", "property": "Mössbauer parameters", "of": {"nucleus": "237Np"}, "method": {"name": "r²SCAN", "program": "dft", "known_error": "In our tests its isomer shifts missed 6 measured ones by 6 mm/s on average, of a range of 92."}, "notes": ["The parameters are for atoms at rest. They are calculated with harder PAW data than usual. Velocities are for the γ ray of 59.54 keV. The coupling is eQVzz, for the ground level's tabulated quadrupole moment Q of +3886 mb (Stone, IAEA, INDC(NDS)-0833, 2021).", "The isomer shift is against NpAl₂, from the density at the nucleus by a straight line that is fitted to the measured shifts of 6 sites. So few sites, of which only one is in a metal, make the known error itself unsure. The one of Np(VI) was missed by 16 mm/s when it was left out of the fit. We haven't compared this nucleus's calculated couplings with measured ones.", "Spin–orbit coupling is left out, which can move the gradients at and beside Au and Np. In our tests it moved some heavy elements' by next to nothing, and Bi's in Bi₂Se₃ by over half.", "The remaining notes are on the crystal's structure and ground state.", "Where empty 5f levels set the gap, that in r²SCAN can be far narrower than a hybrid functional's, and we haven't tested it against measurement."], "structure": {"cell": {"a": 7.111, "b": 6.607, "c": 6.665, "beta": 97.06}, "sites": [["Au", "2a", 0, 0, 0], ["Sc", "4i", 0.4718, 0, 0.2336], ["Np", "2c", 0, 0, 0.5], ["O", "4g", 0, 0.3035, 0], ["O", "4h", 0, 0.3005, 0.5], ["O", "4i", 0.1833, 0, 0.2499], ["O", "4i", 0.2203, 0, 0.6802]], "relaxed_in": "r²SCAN", "starting_structure": "a calculated one from the Alexandria database"}, "values": {"sites": {"Np": {"isomer_shift_mm_per_s": -81, "quadrupole_coupling_mm_per_s": null}}}, "ground_state": {"method": "r²SCAN", "program": "dft", "energy_above_hull_meV_per_atom": 71, "magnetic_order": "none"}, "notes_on_the_results": {"notes": ["At Np the calculation gives a quadrupole coupling eQVzz of +157.59 mm/s, from Vzz = +80.5 towards a neighbouring O and η = 0.35, with Vzz in 10²¹ V/m².", "No quadrupole coupling is given as a value, since the f shell may be partly filled, and this calculation can't be relied on for which of its orbitals are filled."]}, "run_times": {"this_property": ["r²SCAN single point with electric field gradients (12 atoms, 256 k-points, 800 eV cutoff): 2.2 min on 4 vCPUs (Intel Xeon)."]}}